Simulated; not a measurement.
{"formula": "SrMg2Ga2N4", "space_group": "Cm", "property": "Seebeck coefficient against doping and temperature", "of": {"carriers": "holes"}, "method": {"name": "Boltzmann equation at a constant relaxation time, on r²SCAN's bands with spin–orbit coupling", "program": "The DFT code and BoltzTraP2 26.3.1", "known_error": "In our only tests with gaps over 1 eV in r²SCAN, on three oxides and TiCoSb, whose gaps reach 2.2 eV, it fell short of all 14 measured coefficients, typically by a third."}, "notes": ["BoltzTraP2 interpolated the bands from 314 k-points that symmetry leaves distinct, and misses further points near the edges by about 2 meV.", "Each mass is that of one parabolic band with as many holes and the same conductivity or Seebeck coefficient.", "The values without an axis are for grains of all orientations side by side. In so low a symmetry the axes are the conductivity's principal ones, which are found anew at each doping and temperature.", "While one sign of carrier conducts, the coefficient depends on how the relaxation time changes with energy, and not on its length. The second set of values has scattering in proportion to the density of states, which in doped crystals missed measurements by more, nearly always falling short, and sometimes had the wrong sign.", "Doping only moves the Fermi level in the static crystal's bands, which is crude at 10²¹ per cm³. Phonon drag and polarons are left out, and whether the crystal can be so doped or so heated isn't calculated.", "The remaining notes are on the crystal's structure and ground state.", "The gap in r²SCAN is typically 20 to 30% too narrow, by our tests."], "caution": "Some of these results are doubtful; see the notes after them.", "values": {"net_doping_per_cm3": [1e+18, 1e+19, 1e+20, 1e+21], "seebeck_coefficient_microvolt_per_K": {"300 K": [713, 515, 324, 154], "600 K": [812, 614, 416, 224], "900 K": [859, 661, 463, 267]}, "seebeck_coefficient_with_scattering_by_density_of_states_microvolt_per_K": {"300 K": [583, 386, 206, 102], "600 K": [732, 534, 340, 168], "900 K": [800, 602, 404, 217]}, "seebeck_coefficient_by_axis_microvolt_per_K": {"best conducting": {"300 K": [718, 520, 322, 136], "600 K": [827, 629, 432, 245], "900 K": [879, 681, 483, 287]}, "second": {"300 K": [685, 488, 304, 165], "600 K": [794, 595, 397, 204], "900 K": [839, 641, 443, 248]}, "third": {"300 K": [752, 554, 358, 167], "600 K": [817, 618, 420, 222], "900 K": [854, 656, 458, 260]}}, "conductivity_over_relaxation_time_1e18_per_ohm_m_s": {"300 K": [0.011, 0.11, 1.1, 11], "600 K": [0.01, 0.1, 1.0, 10], "900 K": [0.0094, 0.094, 0.94, 9.2]}, "conductivity_over_relaxation_time_by_axis_1e18_per_ohm_m_s": {"best conducting": {"300 K": [0.014, 0.14, 1.4, 13], "600 K": [0.012, 0.12, 1.2, 11], "900 K": [0.012, 0.12, 1.1, 12]}, "second": {"300 K": [0.013, 0.13, 1.2, 11], "600 K": [0.011, 0.11, 1.1, 11], "900 K": [0.0094, 0.093, 0.93, 8.9]}, "third": {"300 K": [0.0076, 0.076, 0.77, 8.7], "600 K": [0.0081, 0.081, 0.81, 8.1], "900 K": [0.0073, 0.073, 0.73, 7.1]}}, "fermi_level_below_the_valence_band_top_eV": {"300 K": [-0.14, -0.08, -0.01, 0.07], "600 K": [-0.35, -0.23, -0.11, 0.03], "900 K": [-0.58, -0.4, -0.22, -0.03]}, "conductivity_mass_in_electron_masses": {"300 K": [2.5, 2.5, 2.5, 2.6], "600 K": [2.7, 2.7, 2.7, 2.8], "900 K": [3.0, 3.0, 3.0, 3.1]}, "seebeck_mass_in_electron_masses": {"300 K": [5.5, 5.5, 5.7, 6.3], "600 K": [5.9, 5.9, 5.9, 5.9], "900 K": [5.7, 5.7, 5.7, 5.6]}, "highest_power_factor_over_relaxation_time_1e10_W_per_m_K2_s": {"300 K": 25, "600 K": 51, "900 K": 66}, "doping_at_that_power_factor_per_cm3": {"300 K": 1e+21, "600 K": 1e+21, "900 K": 1e+21}, "seebeck_coefficient_at_that_power_factor_microvolt_per_K": {"300 K": 154, "600 K": 224, "900 K": 267}, "gap_of_these_bands_eV": 2.3}, "structure": {"cell": {"a": 11.745, "b": 3.339, "c": 8.31, "beta": 134.86}, "sites": [["Sr", "2a", 0, 0, 0], ["Mg", "2a", 0.1823, 0, 0.5488], ["Mg", "2a", 0.6424, 0, 0.8178], ["Ga", "2a", 0.3727, 0, 0.1779], ["Ga", "2a", 0.8181, 0, 0.4563], ["N", "2a", 0.2605, 0, 0.8577], ["N", "2a", 0.4048, 0, 0.6373], ["N", "2a", 0.5976, 0, 0.3474], ["N", "2a", 0.785, 0, 0.1925]], "relaxed_in": "r²SCAN", "starting_structure": "a calculated one from the Materials Project"}, "ground_state": {"method": "r²SCAN", "program": "dft", "energy_above_hull_meV_per_atom": 0, "magnetic_order": "none"}, "notes_on_the_results": {"notes": ["The bands have a gap of 2.30 eV, against a gap of 2.31 eV without spin–orbit coupling.", "Within 0.3 eV of their top, the valence bands have maxima at Γ (one valley), at Γ (one valley, 0.03 eV lower), at Γ (one valley, 0.06 eV lower), at the zone-boundary point k = (1, 0, −0.5) (one valley, 0.18 eV lower) and further off at other points. Here k is in the reciprocal axes of the conventional cell. Valleys with a barrier of under 15 meV between them count as one.", "The highest power factor is sought among the dopings of 10¹⁷ to 10²¹ per cm³ that give the coefficient the carriers' own sign, and leave the Fermi level within 0.5 eV of the gap. At 300, 600 and 900 K it is still rising at one of those limits."]}, "run_times": {"this_property": ["r²SCAN+SOC single point with band energies, 3 runs (9 atoms, 81 k-points): from 18 s (bands at 104 k-points) to 52 s (bands at 188 k-points) on 16 vCPUs (Intel Xeon), summing to 95 s.", "BoltzTraP2, band interpolation and Boltzmann transport (9 atoms, 16 bands, 314 irreducible k-points): 10 s on 4 vCPUs (AMD EPYC).", "BoltzTraP2, band interpolation and search for valleys (9 atoms, 16 bands, 314 irreducible k-points): 7 s on 4 vCPUs (AMD EPYC).", "Together these used 26 vCPU-minutes."]}}